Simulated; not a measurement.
{"formula": "Y4Al4O11", "space_group": "P1", "property": "Raman spectrum", "method": {"name": "harmonic modes at Γ, from force constants, Born charges and Raman tensors by perturbation theory in r²SCAN, with Placzek's formula for a powder's areas at 532 nm and 300 K, off resonance", "program": "The DFT code, with our own scripts for the modes, their symmetries and their areas", "known_error": "In our tests on 40 insulators, half of 110 measured Raman lines were met within 1.4%, and nine in ten within 7%; the line of largest area was the one that is measured strongest in 8 of 10 crystals (whose spectra we took from memory), and no efficiency was set against a measured one."}, "notes": ["Strongest means of largest area. Widths aren't calculated, and a narrow line may stand taller.", "Only a few kinds of bond are examined in naming a mode's motion, so it may also stretch others.", "Stability away from Γ wasn't calculated.", "The remaining notes are on the crystal's structure and ground state.", "The gap in r²SCAN is typically 20 to 30% too narrow, by our tests."], "caution": "Some of these results are doubtful; see the notes after them.", "values": {"lines_allowed_by_symmetry": 54, "strongest_line_cm-1": 414, "strongest_line_percent_of_area": 7, "strongest_line_efficiency_1e-9_per_cm_per_sr": 81, "total_efficiency_1e-9_per_cm_per_sr": 1100, "lines": [{"frequency_cm-1": 126, "symmetry": "A", "area_percent_of_strongest": 34, "kinetic_energy_and_motion": "Y 91%"}, {"frequency_cm-1": 141, "symmetry": "A", "area_percent_of_strongest": 89, "kinetic_energy_and_motion": "Y 92%"}, {"frequency_cm-1": 152, "symmetry": "A", "area_percent_of_strongest": 36, "kinetic_energy_and_motion": "Y 96%"}, {"frequency_cm-1": 156, "symmetry": "A", "area_percent_of_strongest": 17, "kinetic_energy_and_motion": "Y 82%"}, {"frequency_cm-1": 166, "symmetry": "A", "area_percent_of_strongest": 67, "kinetic_energy_and_motion": "Y 84%"}, {"frequency_cm-1": 180, "symmetry": "A", "area_percent_of_strongest": 75, "kinetic_energy_and_motion": "Y 91%"}, {"frequency_cm-1": 189, "symmetry": "A", "area_percent_of_strongest": 43, "kinetic_energy_and_motion": "Y 85%, O 15%"}, {"frequency_cm-1": 204, "symmetry": "A", "area_percent_of_strongest": 25, "kinetic_energy_and_motion": "Y 91%"}, {"frequency_cm-1": 223, "symmetry": "A", "area_percent_of_strongest": 23, "kinetic_energy_and_motion": "Y 49%, O 41%"}, {"frequency_cm-1": 227, "symmetry": "A", "area_percent_of_strongest": 21, "kinetic_energy_and_motion": "Y 82%, O 17%"}, {"frequency_cm-1": 235, "symmetry": "A", "area_percent_of_strongest": 8, "kinetic_energy_and_motion": "O 45%, Y 40%"}, {"frequency_cm-1": 243, "symmetry": "A", "area_percent_of_strongest": 10, "kinetic_energy_and_motion": "O 60%, Al 24%, Y 16%"}, {"frequency_cm-1": 247, "symmetry": "A", "area_percent_of_strongest": 7, "kinetic_energy_and_motion": "Al 41%, O 36%, Y 22%"}, {"frequency_cm-1": 252, "symmetry": "A", "area_percent_of_strongest": 8, "kinetic_energy_and_motion": "O 57%, Al 23%, Y 20%"}, {"frequency_cm-1": 262, "symmetry": "A", "area_percent_of_strongest": 33, "kinetic_energy_and_motion": "O 66%, Al 22%"}, {"frequency_cm-1": 271, "symmetry": "A", "area_percent_of_strongest": 34, "kinetic_energy_and_motion": "O 91%"}, {"frequency_cm-1": 289, "symmetry": "A", "area_percent_of_strongest": 63, "kinetic_energy_and_motion": "O 78%, Al 15%"}, {"frequency_cm-1": 310, "symmetry": "A", "area_percent_of_strongest": 37, "kinetic_energy_and_motion": "O 59%, Al 39%"}, {"frequency_cm-1": 330, "symmetry": "A", "area_percent_of_strongest": 77, "kinetic_energy_and_motion": "O 85%"}, {"frequency_cm-1": 346, "symmetry": "A", "area_percent_of_strongest": 13, "kinetic_energy_and_motion": "Al 52%, O 47%"}, {"frequency_cm-1": 356, "symmetry": "A", "area_percent_of_strongest": 90, "kinetic_energy_and_motion": "O 67%, Al 27%"}, {"frequency_cm-1": 364, "symmetry": "A", "area_percent_of_strongest": 19, "kinetic_energy_and_motion": "O 63%, Al 35%"}, {"frequency_cm-1": 370, "symmetry": "A", "area_percent_of_strongest": 9, "kinetic_energy_and_motion": "O 75%, Al 23%"}, {"frequency_cm-1": 381, "symmetry": "A", "area_percent_of_strongest": 9, "kinetic_energy_and_motion": "O 68%, Al 28%"}, {"frequency_cm-1": 391, "symmetry": "A", "area_percent_of_strongest": 19, "kinetic_energy_and_motion": "O 86%"}, {"frequency_cm-1": 393, "symmetry": "A", "area_percent_of_strongest": 14, "kinetic_energy_and_motion": "O 89%"}, {"frequency_cm-1": 406, "symmetry": "A", "area_percent_of_strongest": 11, "kinetic_energy_and_motion": "O 89%"}, {"frequency_cm-1": 409, "symmetry": "A", "area_percent_of_strongest": 9, "kinetic_energy_and_motion": "O 81%"}, {"frequency_cm-1": 414, "symmetry": "A", "area_percent_of_strongest": 100, "kinetic_energy_and_motion": "O 66%, Al 30%"}, {"frequency_cm-1": 434, "symmetry": "A", "area_percent_of_strongest": 15, "kinetic_energy_and_motion": "O 51%, Al 47%; stretches Al–O"}, {"frequency_cm-1": 436, "symmetry": "A", "area_percent_of_strongest": 12, "kinetic_energy_and_motion": "Al 56%, O 43%"}, {"frequency_cm-1": 443, "symmetry": "A", "area_percent_of_strongest": 14, "kinetic_energy_and_motion": "Al 54%, O 46%; stretches Al–O"}, {"frequency_cm-1": 449, "symmetry": "A", "area_percent_of_strongest": 42, "kinetic_energy_and_motion": "O 50%, Al 49%; stretches Al–O"}, {"frequency_cm-1": 465, "symmetry": "A", "area_percent_of_strongest": 8, "kinetic_energy_and_motion": "O 91%; stretches Al–O"}, {"frequency_cm-1": 466, "symmetry": "A", "area_percent_of_strongest": 20, "kinetic_energy_and_motion": "O 52%, Al 48%; stretches Al–O"}, {"frequency_cm-1": 473, "symmetry": "A", "area_percent_of_strongest": 3, "kinetic_energy_and_motion": "O 95%; stretches Al–O"}, {"frequency_cm-1": 483, "symmetry": "A", "area_percent_of_strongest": 18, "kinetic_energy_and_motion": "Al 54%, O 45%; stretches Al–O"}, {"frequency_cm-1": 487, "symmetry": "A", "area_percent_of_strongest": 10, "kinetic_energy_and_motion": "Al 66%, O 33%; stretches Al–O"}, {"frequency_cm-1": 497, "symmetry": "A", "area_percent_of_strongest": 9, "kinetic_energy_and_motion": "Al 59%, O 41%; stretches Al–O"}, {"frequency_cm-1": 501, "symmetry": "A", "area_percent_of_strongest": 3, "kinetic_energy_and_motion": "O 72%, Al 27%; stretches Al–O"}, {"frequency_cm-1": 511, "symmetry": "A", "area_percent_of_strongest": 6, "kinetic_energy_and_motion": "O 88%; stretches Al–O"}, {"frequency_cm-1": 540, "symmetry": "A", "area_percent_of_strongest": 16, "kinetic_energy_and_motion": "O 94%"}, {"frequency_cm-1": 547, "symmetry": "A", "area_percent_of_strongest": 51, "kinetic_energy_and_motion": "Al 52%, O 43%; stretches Al–O"}, {"frequency_cm-1": 555, "symmetry": "A", "area_percent_of_strongest": 10, "kinetic_energy_and_motion": "O 88%"}, {"frequency_cm-1": 566, "symmetry": "A", "area_percent_of_strongest": 22, "kinetic_energy_and_motion": "O 53%, Al 42%"}, {"frequency_cm-1": 608, "symmetry": "A", "area_percent_of_strongest": 10, "kinetic_energy_and_motion": "O 89%; stretches Al–O"}, {"frequency_cm-1": 613, "symmetry": "A", "area_percent_of_strongest": 4, "kinetic_energy_and_motion": "O 79%, Al 21%; stretches Al–O"}, {"frequency_cm-1": 620, "symmetry": "A", "area_percent_of_strongest": 4, "kinetic_energy_and_motion": "O 81%, Al 19%; stretches Al–O"}, {"frequency_cm-1": 627, "symmetry": "A", "area_percent_of_strongest": 10, "kinetic_energy_and_motion": "O 93%; stretches Al–O"}, {"frequency_cm-1": 649, "symmetry": "A", "area_percent_of_strongest": 4, "kinetic_energy_and_motion": "O 94%; stretches Al–O"}, {"frequency_cm-1": 657, "symmetry": "A", "area_percent_of_strongest": 6, "kinetic_energy_and_motion": "O 80%, Al 20%; stretches Al–O"}, {"frequency_cm-1": 672, "symmetry": "A", "area_percent_of_strongest": 41, "kinetic_energy_and_motion": "O 92%; stretches Al–O"}, {"frequency_cm-1": 686, "symmetry": "A", "area_percent_of_strongest": 4, "kinetic_energy_and_motion": "O 99%; stretches Al–O"}, {"frequency_cm-1": 730, "symmetry": "A", "area_percent_of_strongest": 1, "kinetic_energy_and_motion": "O 100%; stretches Al–O"}], "optical_modes_by_where_symmetry_allows_them": {"Raman and infrared": "54A"}, "mean_electronic_permittivity": 4.64}, "structure": {"cell": {"a": 5.183, "b": 5.309, "c": 7.375, "alpha": 89.96, "beta": 89.92, "gamma": 89.84}, "sites": [["Y", "1a", 0, 0, 0], ["Y", "1a", 0.0222, 0.1017, 0.5], ["Y", "1a", 0.4956, 0.6001, 0.5039], ["Y", "1a", 0.5221, 0.4998, 0.0019], ["Al", "1a", 0.0102, 0.5513, 0.2509], ["Al", "1a", 0.0111, 0.5493, 0.7503], ["Al", "1a", 0.5112, 0.0492, 0.751], ["Al", "1a", 0.5113, 0.0505, 0.2516], ["O", "1a", 0.0941, 0.5709, 0.0002], ["O", "1a", 0.2194, 0.8424, 0.294], ["O", "1a", 0.2186, 0.8432, 0.707], ["O", "1a", 0.3032, 0.3432, 0.2966], ["O", "1a", 0.4267, 0.0738, 0], ["O", "1a", 0.5908, 0.0321, 0.5018], ["O", "1a", 0.7177, 0.7579, 0.7944], ["O", "1a", 0.7194, 0.7603, 0.2058], ["O", "1a", 0.8018, 0.2588, 0.7934], ["O", "1a", 0.8037, 0.2583, 0.2066], ["O", "1a", 0.9266, 0.531, 0.5004]], "relaxed_in": "r²SCAN", "starting_structure": "a calculated one from the Open Quantum Materials Database"}, "ground_state": {"method": "r²SCAN", "program": "dft", "energy_above_hull_meV_per_atom": 82, "magnetic_order": "none"}, "notes_on_the_results": {"notes": ["The line at 356 cm⁻¹ is 90% as strong as the strongest, so a small error could make them change places.", "In the vibration at 414 cm⁻¹, with the largest move of an atom taken as 0.1 Å, the first-order changes of length include −0.04 to +0.07 Å for Al–O (1.88 to 1.92 Å long, and changing most at 1.91) and −0.11 to +0.05 Å for Y–O (2.25 to 2.63 Å long, and changing most at 2.29).", "For the three strongest lines, the sites with at least 15% of the kinetic energy are: O3 (25%) in the A line at 414 cm⁻¹; O5 (34%) and Al2 (16%) in the A line at 356 cm⁻¹; Y3 (27%), Y2 (22%), Y4 (22%) and Y1 (20%) in the A line at 141 cm⁻¹. An element's sites are numbered in the structure's order.", "With a least direct gap of only 2.46 eV in r²SCAN, the Raman strengths are rough, and in our test a gap of 1.2 eV gave ZnO the wrong strongest line. They grow fast as a gap narrows, so any error in the gap shows in them, and a laser of 2.33 eV that is near the real gap, or above it, gives other strengths, by resonance.", "Polar modes are given at their transverse frequencies, with only the Raman area that is scattered within about 15 cm⁻¹ of those. Their longitudinal and oblique waves scatter at other frequencies, up to 747 cm⁻¹, and are left out of the lines, the total and the shares."]}, "run_times": {"this_property": ["r²SCAN DFPT Γ-point phonons, permittivity and Born charges with their ground state (19 atoms, 72 k-points, further k-points of its own for the field's response): 58 s on 16 vCPUs (AMD EPYC).", "r²SCAN DFPT Raman tensors and χ⁽²⁾ with their ground state (19 atoms, 75 k-points, further k-points of its own for the field's response): 3.3 min on 16 vCPUs (AMD EPYC).", "Together these used 69 vCPU-minutes."]}}